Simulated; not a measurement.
{"material": "amorphous Zr₇₄Ir₂₆", "nominal_atomic_percent": {"Ir": 26.0, "Zr": 74.0}, "how_its_cells_were_made": "The learned potential PET-MAD-S 1.6 cooled 6 melts of about 100 atoms (starting temperature 2200 to 2400 K) at 17 to 19 K/ps, with its pressure corrected to DFT's, to 45% of their starting temperature, and then to 300 K in a few ps. VASP, in r²SCAN at one k-point, without spin, then relaxed each glass's atoms and volume at 0 K. So fast a quench leaves more disorder than a real glass has, and the composition may really crystallise or unmix.", "cell": "Number 2 of 6. One cell's values scatter about the glass's.", "atoms_in_the_cell": {"Ir": 26, "Zr": 74}, "structure": {"method": "A learned potential's quench, relaxed in r²SCAN by VASP.", "cubic_cell_side_angstrom": 12.783, "positions_angstrom": {"Ir": [[12.51, 1.45, 10.73], [5.48, 1.52, 8.14], [5.83, 6.12, 8.74], [3.81, 5.17, 10.65], [1.9, 3.94, 0.97], [12.12, 3.89, 12.44], [5.53, 6.66, 1.75], [5.42, 11.63, 9.22], [11.61, 11.23, 0.54], [0.83, 2.35, 8.05], [7.35, 12.63, 11.53], [9.37, 9.19, 2.56], [6.57, 9.86, 1.85], [0.72, 0.14, 3.82], [7.58, 9.58, 6.44], [9.64, 0.55, 1.78], [11.66, 4.76, 3.87], [3.36, 8.07, 11.32], [1.57, 10.9, 7.79], [8.01, 4.92, 12.19], [5.38, 2.15, 1.98], [3.23, 11.76, 12.6], [5.95, 0.23, 4.16], [1.78, 8.52, 2.34], [8.23, 8.9, 10.92], [11.14, 6.49, 9.12]], "Zr": [[3.55, 0.04, 6.55], [5.7, 6.85, 11.66], [0.55, 2.81, 2.96], [10.66, 1.5, 4.06], [10.88, 9.46, 11.13], [2.19, 0.51, 9.25], [9.76, 3.18, 11.14], [9.99, 8.79, 8.28], [3.35, 0.57, 3.57], [3.44, 7.2, 8.81], [3.06, 6.43, 0.87], [6.76, 4.21, 7.29], [3.66, 3.33, 8.49], [1.38, 11.24, 1.74], [1.88, 7.99, 6.22], [1.25, 5.43, 7.82], [6.21, 5.34, 4.54], [7.54, 2.04, 0.2], [2.12, 2.74, 5.61], [11.46, 8.61, 1.14], [6.53, 12.01, 6.75], [5.67, 12.31, 1.35], [12.2, 4.08, 9.65], [2.9, 1.42, 0.72], [10.85, 1.48, 8.5], [6.41, 3.82, 10.34], [2.02, 3.12, 11.12], [4.79, 3.91, 0.01], [5.02, 10.55, 4.29], [8.72, 11.01, 0.51], [12.17, 1.17, 0.88], [7.29, 4.8, 1.89], [11.95, 3.45, 6.24], [8.15, 7.73, 0.52], [7.89, 1.39, 9.2], [9.96, 6.59, 3.06], [4.0, 9.43, 0.99], [4.91, 0.97, 10.99], [1.91, 10.66, 4.7], [11.52, 6.57, 6.41], [8.32, 6.81, 6.7], [9.74, 11.74, 6.53], [10.79, 6.18, 11.86], [6.08, 10.3, 11.63], [3.79, 5.31, 6.22], [8.53, 11.2, 9.48], [3.71, 4.0, 3.0], [0.46, 8.47, 9.11], [12.24, 9.95, 6.36], [5.49, 7.66, 6.33], [3.98, 10.07, 7.3], [0.11, 0.26, 6.41], [8.33, 6.42, 9.94], [1.39, 5.61, 4.35], [8.46, 1.68, 6.3], [0.66, 11.89, 11.54], [9.55, 4.21, 8.14], [3.19, 10.48, 10.23], [9.16, 4.35, 5.01], [9.85, 9.0, 5.16], [3.88, 7.57, 3.75], [0.04, 5.83, 1.5], [5.22, 2.41, 5.51], [1.14, 6.11, 11.12], [10.26, 0.18, 11.4], [11.33, 11.32, 3.29], [12.47, 8.16, 3.89], [7.77, 2.05, 3.3], [10.24, 3.63, 1.6], [1.14, 8.86, 12.37], [6.48, 8.91, 8.86], [8.12, 11.56, 3.69], [11.78, 11.35, 9.0], [7.11, 8.1, 3.76]]}}, "density": {"method": "The volume that VASP's r²SCAN gave after the learned potential's quench.", "known_error": "Against 31 measured amorphous metals it was 3% high on average, and its root-mean-square error in a change was 9%.", "g_per_cm3": 9.34}, "resistivity": {"method": "Calculated by the Kubo–Greenwood formula, in r²SCAN without spin, by our plane-wave PAW DFT code, at 500 eV on a shifted 3×3×3 mesh. The formula's delta function is broadened to a half-width of 0.1 eV at 1/e of its height. The conductivity is averaged over the axes. The structure is VASP's relaxed one, with no thermal motion, so the temperature enters only by the Fermi function. Spin–orbit coupling, localisation beyond the cell, and a real sample's impurities, voids and surfaces are left out.", "known_error": "It narrowly missed our bar on 93 measured amorphous metals with under 40% of Mn, Fe and Co. It was about 10% low on average, and the root-mean-square error of the logarithm was 26% (32% among films), against 53% for one constant. By a split made afterwards, the 71 that are based on transition metals give 21% against 28%, with 83% of clearly different pairs in the right order, where our bar is 85%. All ten that measure over 300 µΩ cm came out at 0.4 to 0.7 of that. Only one of the 93 held nitrogen, and none was a boride or phosphide of an early transition metal.", "at_300_k_microohm_cm": 171.0, "at_other_broadenings_microohm_cm": {"0.05 eV": 172.0, "0.2 eV": 163.0, "0.4 eV": 152.0}, "notes_on_the_results": {"cautions": ["Among the checked alloys that were calculated at 100 to 200 µΩ cm, one constant did as well as this method (22%), so a small difference from another such alloy may not be real."]}}, "density_of_states": {"method": "Our sums over the same levels, in r²SCAN without spin, by our plane-wave PAW DFT code, each broadened by exp(−x²/s²) with s = 0.15 eV, and counting both spins.", "known_error": "It wasn't checked against measurements. A measured Sommerfeld coefficient is larger than the bare one, by the electrons' coupling to vibrations and spins.", "at_the_fermi_level_per_ev_and_atom": 0.94}, "run_times": ["r²SCAN ground state and Kubo–Greenwood sums in our DFT code (100 atoms): 413 s on 16 vCPUs (AMD EPYC)."]}